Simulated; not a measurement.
{"formula": "FeNbTe5", "space_group": "P2_1/m", "property": "one free layer's structure and bands, and the energy to peel it off the crystal", "method": {"name": "r²SCAN+rVV10", "program": "dft", "known_error": "Layers with moments or a Hubbard U are all but untested against measurement, and in our tests of r²SCAN+rVV10 on others its exfoliation energies lay within the wide scatter of measurements for three crystals and 35% under the one measurement for a fourth, and of gapless layers only graphene has been compared, whose work function it put 0.3 eV too low."}, "notes": ["The layer's values leave out spin–orbit coupling.", "The free layer keeps the order of spins that it has within the crystal, and no other was tried.", "r²SCAN can give a metal moments that the real one lacks, so the layer's may be false, and so may the bands that it has with them.", "The crystal's spins or orbitals distort it. The bulk structure given here averages that out, but the layer keeps it, and its strain and contacts are counted from the distorted crystal.", "The shortest contact between the crystal's layers is Te–Te.", "The layer was relaxed with about 14 Å of vacuum between its images, keeping its symmetry, and wasn't tested for distortions or unstable vibrations. Its cell is converged to about 0.3% by its stress, with any steps made between relaxations in fixed cells.", "The space group and the ground state are the bulk crystal's, as are the sizes of the errors in the later notes, though their warnings about the method hold for the layer too.", "The remaining notes are on the crystal's structure and ground state.", "r²SCAN+rVV10 can give a metal moments that are too large, or that the real one lacks, and can choose the wrong order."], "caution": "The crystal's structure or ground state is in some doubt; see the notes after the results.", "values": {"exfoliation_energy_meV_per_Å2": 24.5, "exfoliation_energy_meV_per_atom": 73, "layer_band_gap_eV": 0.0, "layer_states_at_fermi_level_per_eV_per_atom": 0.37, "layer_work_function_eV": 4.46, "layer_magnetic_order": "antiferromagnetic", "layer_thickness_between_outermost_nuclei_Å": 8.23, "layer_strain_when_freed_percent": {"least": -0.9, "greatest": -0.3}, "layer_spacing_in_the_crystal_Å": 9.15, "shortest_contact_between_layers_Å": 3.72}, "structure": {"free_layer": {"layer_group_in_its_standard_setting": "p-1", "cell": {"a": 7.369, "b": 11.17, "gamma": 90.39}, "columns": ["element", "x", "y", "height_Å", "moment_within_its_sphere_μB"], "atoms": [["Fe", 0.1323, 0.3859, -0.403, -3.13], ["Fe", 0.6323, 0.3859, -0.403, 3.13], ["Fe", 0.3677, 0.6141, 0.403, -3.13], ["Fe", 0.8677, 0.6141, 0.403, 3.13], ["Nb", 0.376, 0.051, -2.065, -0.06], ["Nb", 0.876, 0.051, -2.065, 0.06], ["Nb", 0.124, 0.949, 2.065, -0.06], ["Nb", 0.624, 0.949, 2.065, 0.06], ["Te", 0.1268, 0.11, -4.113, -0.04], ["Te", 0.6268, 0.11, -4.113, 0.04], ["Te", 0.1244, 0.877, -3.165, 0.02], ["Te", 0.6244, 0.877, -3.165, -0.02], ["Te", 0.3794, 0.3152, -2.298, -0.01], ["Te", 0.8794, 0.3152, -2.298, 0.01], ["Te", 0.1197, 0.6022, -1.473, -0.03], ["Te", 0.6197, 0.6022, -1.473, 0.03], ["Te", 0.1273, 0.1293, -0.08, -0.01], ["Te", 0.6273, 0.1293, -0.08, 0.01], ["Te", 0.3727, 0.8707, 0.08, -0.01], ["Te", 0.8727, 0.8707, 0.08, 0.01], ["Te", 0.3803, 0.3978, 1.473, -0.03], ["Te", 0.8803, 0.3978, 1.473, 0.03], ["Te", 0.1206, 0.6848, 2.298, -0.01], ["Te", 0.6206, 0.6848, 2.298, 0.01], ["Te", 0.3756, 0.123, 3.165, 0.02], ["Te", 0.8756, 0.123, 3.165, -0.02], ["Te", 0.3732, 0.89, 4.113, -0.04], ["Te", 0.8732, 0.89, 4.113, 0.04]], "relaxed_in": "r²SCAN+rVV10"}, "bulk_crystal": {"cell": {"a": 9.921, "b": 3.718, "c": 11.208, "beta": 112.75}, "sites": [["Fe", "2e", 0.0483, 0.25, 0.4014], ["Nb", "2e", 0.7726, 0.25, 0.8738], ["Te", "2e", 0.0126, 0.25, 0.1331], ["Te", "2e", 0.1571, 0.25, 0.6562], ["Te", "2e", 0.3307, 0.25, 0.9859], ["Te", "2e", 0.4535, 0.25, 0.2577], ["Te", "2e", 0.7469, 0.25, 0.6016]], "relaxed_in": "r²SCAN+rVV10", "starting_structure": "a guess, made by putting other elements into a structure that a learned potential had relaxed, and scaling its cell"}}, "ground_state": {"method": "r²SCAN+rVV10", "program": "dft", "energy_above_hull_meV_per_atom": 37, "magnetic_order": "antiferromagnetic"}, "notes_on_the_results": {"notes": ["The cell given is the layer's magnetic one, with 2 times the area of its chemical cell.", "The remaining notes are on the crystal's structure and ground state.", "A non-collinear magnetic order, of which none was calculated, is likely to be lower.", "In its magnetic order, a distortion strains the crystal by up to 0.6% and shifts atoms by up to 0.08 Å, which is averaged out in the structure that is given."]}, "run_times": {"this_property": ["r²SCAN+rVV10 single point, 8 runs (28 atoms, spin-polarised): from 78 s (40 k-points, cell with vacuum) to 9.1 min (320 k-points) on 16 vCPUs, summing to 36 min.", "r²SCAN+rVV10 relaxation in a fixed cell, 5 runs (28 atoms, 40 k-points, spin-polarised, cell with vacuum): from 2.5 min to 3.7 min (both of those: 5 steps) on 16 vCPUs (Intel Xeon), summing to 16 min.", "r²SCAN+rVV10 single point with band energies (28 atoms, 40 k-points, bands at 82 k-points, spin-polarised, cell with vacuum): 7.3 min on 16 vCPUs (Intel Xeon).", "Together these used 16 vCPU-hours."]}}